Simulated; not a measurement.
{"formula": "BaCu3InS4", "space_group": "Ama2", "property": "core-level shift in X-ray photoemission", "of": {"line": "S 2p", "reference": "2H-TaS₂, in space group 194"}, "method": {"name": "r²SCAN without spin–orbit coupling, with a core electron taken out of one atom in a supercell of 54 atoms, and the valence electrons relaxed (ΔSCF). Our own script subtracts the reference crystal's result", "program": "VASP 6.6.1, with our DFT code and pydefect 0.10.1 for a charged supercell's images", "known_error": "In our tests on 31 lines of mostly covalent crystals with a gap and no oxygen or halogen, it missed the measured shifts by 0.3 eV on average, usually too high, and by about 0.9 in diamond, AlN and ZnS, while in ionic oxides most shifts were about 1 eV too high."}, "notes": ["The hole leaves the supercell charged. The screening part includes a correction of +0.28 eV for its periodic images, with the electrons' permittivity of 7.1 to 7.2 that our DFT code gives in r²SCAN.", "Counted from the valence band's top, as the known error's measurements of such crystals are too, a shift tells as much of that top as of the atom's charge. Counted from the Fermi level, as most spectra are, the line would lie higher by up to that top's real distance from the conduction band. The top is r²SCAN's, whose error differs between kinds of state, so a small shift between two crystals with unlike tops may be the functional's.", "The sites of S are numbered as the structure lists them, and a value without a site is the mean over its atoms.", "A positive shift is a higher binding energy than the reference's. The initial-state part is from the level's depth in the ground state, and the screening part is positive where the hole is screened less well than in the reference. Satellites, vibrations and surfaces are left out.", "The level's depth is from the crystal's own cell, and the screening part from two runs of the supercell with the same settings, with the hole and without. There the hole's atom is a species of its own, and the others may have softer PAW files.", "The reference was calculated at its measured structure.", "The remaining notes are on the crystal's structure and ground state.", "r²SCAN puts Cu's and Ag's filled d levels too high, so such a compound's gap is typically 0.6 to 1.1 eV too narrow, and can close."], "values": {"binding_energy_from_the_valence_band_top_eV": 161.82, "binding_energy_shift_eV": 1.01, "initial_state_part_eV": 0.53, "screening_part_eV": 0.48, "binding_energy_from_the_valence_band_top_by_site_eV": {"S1": 161.71, "S2": 161.76, "S3": 161.91}, "binding_energy_shift_by_site_eV": {"S1": 0.9, "S2": 0.95, "S3": 1.1}, "initial_state_part_by_site_eV": {"S1": 0.43, "S2": 0.47, "S3": 0.61}, "screening_part_by_site_eV": {"S1": 0.47, "S2": 0.48, "S3": 0.49}, "counted_from": "the valence band's top", "reference_counted_from": "the Fermi level"}, "structure": {"cell": {"a": 10.557, "b": 10.763, "c": 6.684}, "sites": [["Ba", "4a", 0, 0, 0], ["Cu", "4b", 0.25, 0.1126, 0.2976], ["Cu", "8c", 0.1234, 0.2136, 0.5879], ["In", "4b", 0.25, 0.3653, 0.0888], ["S", "4b", 0.25, 0.0754, 0.7508], ["S", "4b", 0.25, 0.4056, 0.7296], ["S", "8c", 0.0738, 0.248, 0.2547]], "relaxed_in": "r²SCAN", "starting_structure": "a calculated one from the Open Quantum Materials Database"}, "ground_state": {"method": "r²SCAN", "program": "our DFT code", "energy_above_hull_meV_per_atom": 12, "magnetic_order": "none"}, "run_times": {"this_property": ["Our DFT code, r²SCAN DFPT permittivity and Born charges with their ground state (18 atoms, 96 k-points, further k-points of its own for the field's response): 2.3 min on 16 vCPUs (AMD EPYC).", "pydefect, image-charge correction: 1 s on 4 vCPUs (Intel Xeon).", "Its runs, timed or not, include those on its reference."]}}